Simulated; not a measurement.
{"formula": "Rb2TiBr5", "space_group": "Pmmm", "property": "magnetic ground state among collinear orders", "method": {"name": "r²SCAN+U+rVV10 (U = 1.4 eV on Ti)", "program": "dft", "known_error": "On oxides and halides with a U in our tests, it told rightly whether a magnet has a net moment or is an antiferromagnet in 158 of 184, missed measured ordered moments by 0.3 μB on average, and gave an order to 10 of 11 that really have none. Its competing phases and elements may have used any of our builds. Put on one zero, their energies agreed within 0.13 meV per atom in nine of ten, but about one magnetic run in fifty ended in another state."}, "notes": ["The moments are spins alone, and a site's is that within a sphere whose radius is about 0.4 of its atom's shortest bond.", "In our tests on five chlorides and bromides, the gap in r²SCAN with a U was up to 1.5 eV too narrow.", "A U can give moments to a compound with one d electron that really has none, as it does the metal SrVO₃, and VO₂, whose ions really pair.", "With a U, an order of the d orbitals can distort a crystal far more than it really does."], "caution": "Some of these results are doubtful; see the notes after them.", "values": {"magnetic_order": "antiferromagnetic", "kind_of_order_is_decided_in_this_method": true, "net_moment_μB_per_formula_unit": 0.0, "site_moments_μB": {"Ti": [0.88, -0.88]}, "list_of_orders": [{"order": "the ground state's order (spins opposed in all of the Ti–Ti pairs at 5.17 Å, all at 7.39 Å and all at 7.44 Å)", "energy_meV_per_magnetic_atom": -7.9}, {"order": "spins opposed in all of the Ti–Ti pairs at 5.17 Å, all at 7.39 Å and none at 7.44 Å", "energy_meV_per_magnetic_atom": -7.8}, {"order": "spins opposed in all of the Ti–Ti pairs at 5.17 Å, none at 7.39 Å and all at 7.44 Å", "energy_meV_per_magnetic_atom": -7.8}, {"order": "spins opposed in all of the Ti–Ti pairs at 5.17 Å, none at 7.39 Å and none at 7.44 Å", "energy_meV_per_magnetic_atom": -7.7}, {"order": "parallel spins", "energy_meV_per_magnetic_atom": 0}]}, "structure": {"cell": {"a": 5.166, "b": 7.384, "c": 7.449}, "sites": [["Rb", "1a", 0, 0, 0], ["Rb", "1g", 0, 0.5, 0.5], ["Ti", "1d", 0.5, 0, 0.5], ["Br", "1c", 0, 0, 0.5], ["Br", "4v", 0.5, 0.2449, 0.254]], "relaxed_in": "r²SCAN+U+rVV10 (U = 1.4 eV on Ti)", "starting_structure": "a calculated one, made by putting other elements into a structure from the Materials Project or the Crystallography Open Database and relaxing it with the learned potential PET-OMat"}, "ground_state": {"method": "r²SCAN+U+rVV10", "program": "dft", "energy_above_hull_meV_per_atom": 34}, "notes_on_the_results": {"notes": ["By their coarse meshes of k-points, the list's energies can be several meV off.", "The crystal's structure is within 0.1 Å of space group P4/mmm.", "The crystal's relaxation began in space group P4/mmm with 8 atoms in the primitive cell, and didn't keep that symmetry.", "Spins are opposed in all of the Ti–Ti pairs at 5.17 Å and in all at 7.38 Å. The spins form alternating (111) layers, 3.7 Å apart. The pairs that Br bridges at over 140° are Ti–Br–Ti at 5.17 Å (180°), all opposed.", "This is the lowest state found from nine collinear starts. The list's distances and energies, per Ti, are from rougher runs with fewer k-points, on the structure relaxed from parallel spins. With the two compared states relaxed and with the full k-points, this state lies 8.0 meV per Ti below parallel spins. The list leaves out further states, from −0.2 up.", "The electrons with a U may settle in several states, and this is the lowest that a search found in this cell. The orbitals with a U have less symmetry than the starting structure, and the atoms were free to follow. A run that starts from free atoms' orbitals, with high parallel spins, ends instead in a metal. That lies 37 meV per atom above the lowest state that a search of the orbitals finds, with both on a starting guess that a learned potential had relaxed and DFT hadn't."]}}